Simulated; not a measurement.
{"formula": "Ca2AgFeO3Se", "space_group": "P4/nmm", "property": "electronic permittivity and Born charges", "method": {"name": "HSE06 perturbation theory, with the ions held, on the structure from r²SCAN, in its magnetic order and averaged over that order's domains", "program": "dft", "known_error": "In our tests of HSE06 on 15 magnetic insulators, beside four in which it gave no value or didn't finish, the electronic permittivity was typically 6% from the measured one, and no crystal's mean error was much over 10%, except in two compounds of Eu, whose values were 20 and 51% too high."}, "notes": ["The indices and the reflectance, at normal incidence, hold well below the gap and above the vibrations, and the polarisability is by Clausius and Mossotti's relation. A single permittivity is a mean over directions, and the single index and the reflectance follow from the mean electronic permittivity. The principal indices are listed lowest first, and the birefringence is their spread.", "Tensors have x along a and y in the plane of a and b, and a Born tensor is that of the atom at its site's listed position, with a row for each direction of the field. An element's sites are numbered in the structure's order.", "The remaining notes are on the crystal's structure and ground state.", "r²SCAN can choose the wrong magnetic order, or give one to a crystal that really has none."], "caution": "Some of these results are doubtful; see the notes after them.", "values": {"electronic_permittivity": 5.44, "refractive_index": 2.33, "principal_refractive_indices": [2.314, 2.342, 2.342], "birefringence": 0.029, "reflectance_below_the_gap": 0.16, "electronic_polarisability_Å3_per_formula_unit": 17.1, "electronic_permittivity_tensor": [[5.49, 0, 0], [0, 5.49, 0], [0, 0, 5.35]], "born_charges_e": [{"site": "Ag", "mean": 0.96, "tensor": [[1.05, 0, 0], [0, 1.05, 0], [0, 0, 0.77]]}, {"site": "Ca1", "mean": 2.59, "tensor": [[2.58, 0, 0], [0, 2.58, 0], [0, 0, 2.61]]}, {"site": "Ca2", "mean": 2.7, "tensor": [[2.3, 0, 0], [0, 2.3, 0], [0, 0, 3.5]]}, {"site": "Fe", "mean": 3.85, "tensor": [[3.91, 0, 0], [0, 3.91, 0], [0, 0, 3.73]]}, {"site": "O1", "mean": -2.57, "tensor": [[-1.75, 0, 0], [0, -1.75, 0], [0, 0, -4.23]]}, {"site": "O2", "mean": -2.71, "tensor": [[-2.07, 0, 0], [0, -3.77, 0], [0, 0, -2.28]]}, {"site": "Se", "mean": -2.11, "tensor": [[-2.26, 0, 0], [0, -2.26, 0], [0, 0, -1.83]]}]}, "structure": {"origin_choice": 2, "cell": {"a": 3.877, "c": 16.014}, "sites": [["Ag", "2a", 0.75, 0.25, 0], ["Ca", "2c", 0.25, 0.25, 0.2136], ["Ca", "2c", 0.25, 0.25, 0.4191], ["Fe", "2c", 0.25, 0.25, 0.6747], ["O", "2c", 0.25, 0.25, 0.5577], ["O", "4f", 0.75, 0.25, 0.3053], ["Se", "2c", 0.25, 0.25, 0.8755]], "relaxed_in": "r²SCAN", "starting_structure": "a calculated one from the Open Quantum Materials Database"}, "ground_state": {"method": "r²SCAN", "program": "dft", "energy_above_hull_meV_per_atom": 26, "magnetic_order": "antiferromagnetic"}, "notes_on_the_results": {"notes": ["Those differ slightly, which adds to the error of any difference between the runs, and can by itself fail a check.", "The field's first k-mesh was too coarse, so HSE06's response is from a finer one.", "The structure's stability wasn't tested in HSE06. In r²SCAN a vibration at Γ is imaginary, at 41i cm⁻¹.", "The remaining notes are on the crystal's structure and ground state.", "Without a U, the gap in r²SCAN of a compound with moments on an open d shell can be several times too narrow."]}, "run_times": {"this_property": ["HSE06 single point (32 atoms, 16 k-points, spin-polarised): 2.6 min on 16 vCPUs (Intel Xeon).", "HSE06 DFPT permittivity and Born charges with their ground state (32 atoms, 16 k-points, spin-polarised): 42 min on 32 vCPUs (Intel Xeon).", "PBEsol+U single point (32 atoms, 18 k-points, spin-polarised): 49 s on 4 vCPUs (Intel Xeon).", "PBEsol+U single point (32 atoms, 100 k-points, spin-polarised): 26 s on 16 vCPUs (AMD EPYC).", "PBEsol+U single point with band energies, 2 runs (32 atoms, 100 k-points, spin-polarised): 24 s (bands at 8 k-points) and 37 s (bands at 38 k-points) on 16 vCPUs (AMD EPYC).", "PBEsol+U DFPT permittivity and Born charges with their ground state (32 atoms, 16 k-points, spin-polarised): 3.9 min on 16 vCPUs (AMD EPYC).", "PBEsol+U DFPT permittivity and Born charges with their ground state (32 atoms, 50 k-points, further k-points of its own for the field's response, spin-polarised): 6.8 min on 16 vCPUs (Intel Xeon).", "HSE06 DFPT permittivity and Born charges with their ground state (32 atoms, 36 k-points, further k-points of its own for the field's response, spin-polarised): 46 min on 32 vCPUs (Intel Xeon).", "Together these used 51 vCPU-hours."]}}